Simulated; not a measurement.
{"formula": "Ba5V5O14", "space_group": "C2/m", "property": "a calculation that gave no result", "of": {"calculation": "a search for hops corrected by DFT", "settings": {"ion": "O", "by": "vacancy", "directions": 3}}, "method": {"name": "a search for hops corrected by DFT, for the crystal as relaxed in r²SCAN+U (U = 1 eV on V)", "program": "UPET 0.3.1, and the DFT code"}, "notes": ["The remaining notes are on the crystal's structure and ground state.", "In our tests on oxides, the gap in r²SCAN with a U missed measured ones by 0.5 eV on average, and was about as often too wide as too narrow.", "r²SCAN+U can choose the wrong magnetic order, or give one to a crystal that really has none.", "With a U, an order of the d orbitals can distort a crystal far more than it really does."], "caution": "The crystal's structure or ground state is in some doubt; see the notes after the results.", "structure": {"cell": {"a": 10.06, "b": 5.773, "c": 12.056, "beta": 90.17}, "sites": [["Ba", "2a", 0, 0, 0], ["Ba", "4i", 0.3331, 0, 0.5701], ["Ba", "4i", 0.3337, 0, 0.2395], ["V", "2c", 0, 0, 0.5], ["V", "4i", 0.0019, 0, 0.2873], ["V", "4i", 0.3324, 0, 0.8689], ["O", "4i", 0.1545, 0, 0.3963], ["O", "4i", 0.1696, 0, 0.816], ["O", "4i", 0.3332, 0, 0.009], ["O", "8j", 0.0761, 0.2268, 0.6016], ["O", "8j", 0.0861, 0.2554, 0.1839]], "relaxed_in": "r²SCAN+U (U = 1 eV on V)", "starting_structure": "a calculated one from the Materials Project"}, "ground_state": {"method": "r²SCAN+U", "program": "dft", "energy_above_hull_meV_per_atom": 3, "magnetic_order": "ferromagnetic", "kind_of_order_is_decided_in_this_method": false}, "notes_on_the_results": {"notes": ["No barrier is given for O by vacancies in all three directions, since one candidate hop was only screened, and not followed to its saddle, and the learned potential errs too much for this defect to be sure that this hop isn't the lowest. The search ran in the learned potential PET-OMat, in a supercell of 72 atoms that repeats every 10.0 Å, with the crystal's lattice held. The vacancy is made by removing O²⁻, against a uniform background charge. In PET-OMat the perfect supercell is slightly unstable: relaxed from small random shifts, its atoms end up to 0.44 Å from their sites, and its energy falls by 3.8 meV per atom, or 0.28 eV in all. The hops are those of the distorted supercell, with one of each kind standing for the rest. As the potential relaxes it in this supercell, without DFT, the vacancy is lowest at O3. It is 0.05 eV higher when split, with one O between two empty sites, O3 and O3, that lie 3.36 Å apart (that O has 2 V at 2.02 to 2.07 Å and 4 Ba at 2.91 to 3.36 Å); 0.22 eV higher at O4; 0.25 eV higher at O1; and 0.60 eV higher at O5. In r²SCAN+U, O1 is the lowest, and O4 is 0.13 eV higher, O3 is 0.27 eV higher and the split form on O3/O3 is 0.33 eV higher. Energies are counted from the vacancy's lowest form, and the potential's values, in the same supercell, are in brackets. Those come from structures that the potential relaxed and DFT didn't. The vacancy's hop calculated in r²SCAN+U is one from O4 to O2, of 3.04 Å along ⟨122⟩, with its saddle at 1.53 eV (1.50). The potential's own energies, on structures that it relaxed and DFT didn't, give 1.50 eV in this supercell. Taken as they stand, DFT's give a path in all three directions at 1.53 eV. That figure fails a check, so it may be far off, and doesn't count as a value. The path also needs 6 other kinds of hop, with lower saddles, which only the potential calculated. In the supercell the potential has 0.09 eV for the saddle that limits its own easiest path, and on the same structures, with no atom moved, a second potential, MACE-MPA-0, has 0.08 eV.", "The remaining notes are on the crystal's structure and ground state.", "The crystal's structure is within 0.1 Å of space group P-3m1.", "The crystal's relaxation began in space group P-3m1 with 24 atoms in the primitive cell, and didn't keep that symmetry.", "The lowest calculated mixture of competing phases rests on the fitted energy of V, with which that metal's compounds are usually off by 0.1 eV for each of its atoms, and seldom by over 0.3. Alloys and other metal-rich compounds of V are left out in r²SCAN+U, and one of them might lower the mixture.", "The magnetic order is undecided, since the lowest states are too close to rank with confidence."]}, "run_times": {"this_calculation": ["The learned potential PET-OMat, relaxations and nudged elastic bands for a vacancy's hops (71 atoms, at least 22 paths, minima and saddles relaxed again with 215 atoms): 67 min on 16 vCPUs (AMD EPYC).", "The learned potential PET-OMat, finite-difference Hessian to precondition DFT's steps, 5 runs (71 atoms): 38 to 46 s each on 4 vCPUs (AMD EPYC), summing to 3.4 min.", "r²SCAN+U single point, 43 runs (71 atoms, 6 k-points, spin-polarised, charged cell): 1.8 to 36 min each on 16 vCPUs, summing to 5.6 h.", "r²SCAN+U single point, with its SCF unconverged, 2 runs (71 atoms, 6 k-points, spin-polarised, charged cell): 4.5 to 5.8 min each on 16 vCPUs.", "Together these used 111 vCPU-hours."]}}